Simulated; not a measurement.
{"formula": "ZnCoGeO4", "space_group": "P4_122", "property": "relaxed structure and formation energy", "method": {"name": "r²SCAN+U (U = 2.3 eV on Co)", "program": "dft", "known_error": "On oxides and halides with a U in our tests, it missed measured formation enthalpies by 0.03 eV per atom and volumes by 1% on average. Its competing phases and elements may have used one too. Put on one zero, their energies agreed within 0.13 meV per atom in nine of ten, but about one magnetic run in fifty ended in another state."}, "notes": ["A learned potential took the relaxation's first steps, and DFT finished it. No distortion of lower symmetry was looked for, except any that an order of spins or orbitals brings, so the crystal may be unstable against one.", "The hull is built from a list of measured and predicted phases of these elements, in the same method. Most of those were relaxed by a learned potential and then loosely by DFT, which in a few left the potential's cell as it was.", "The energies of the metals with a U, and of O₂, F₂ and Cl₂, each have a shift that is fitted to measured formation enthalpies.", "A label such as O1 counts that element's sites, in the structure's order.", "The formation energy is relative to hcp Zn, Co's fitted energy, diamond Ge and O₂'s fitted energy.", "Our list of phases has no other structure of this formula, so none was compared.", "Its gap is called direct or indirect in the zone of the magnetic cell, which is twice as large as the crystal's primitive cell and folds its bands.", "In our tests on oxides, the gap in r²SCAN with a U missed measured ones by 0.5 eV on average, and was about as often too wide as too narrow.", "r²SCAN+U can choose the wrong magnetic order, or give one to a crystal that really has none."], "caution": "Some of these results are doubtful; see the notes after them.", "values": {"formation_energy_eV_per_atom": -1.733, "energy_above_hull_meV_per_atom": 0, "band_gap_eV": 2.18, "gap_is_direct": true, "least_direct_gap_eV": 2.18, "density_g_per_cm3": 5.96, "volume_Å3_per_atom": 10.38, "magnetic_order": "antiferromagnetic", "kind_of_order_is_decided_in_this_method": true, "net_moment_μB_per_formula_unit": 0.0, "dimensions_of_bonding": 3, "is_polar": false, "nearest_neighbours_Å": {"Ge–O": 1.87, "Zn–O": 1.97, "Co–O": 2.06}, "neighbours": {"Zn": "4 O (2 at 1.97 and 2 at 1.99 Å) [ZnO₄ tetrahedron, angles 105 to 113°]", "Co": "6 O (2 at 2.06, 2 at 2.09 and 2 at 2.13 Å) [CoO₆ octahedron, angles 79 to 104°]", "Ge": "6 O (2 at 1.87, 2 at 1.91 and 2 at 1.94 Å) [GeO₆ octahedron, angles 80 to 95°]", "O1": "1 Ge at 1.87 Å, 1 Zn at 1.97 Å and 2 Co at 2.06 and 2.09 Å", "O2": "2 Ge at 1.91 and 1.94 Å, 1 Zn at 1.99 Å and 1 Co at 2.13 Å"}, "shortest_distances_of_other_pairs_Å": {"Co–Co": 2.92, "Co–Ge": 2.94, "Ge–Ge": 2.95, "Zn–Ge": 3.42, "Zn–Co": 3.42, "Zn–Zn": 3.6}, "lowest_mixture_of_other_formulas": [{"formula": "Co2GeO4", "space_group": "Fd-3m", "share_of_atoms": 0.5, "formation_energy_eV_per_atom": -1.586, "structure_is_from": "the Materials Project"}, {"formula": "Zn2GeO4", "space_group": "P4_122", "share_of_atoms": 0.5, "formation_energy_eV_per_atom": -1.838, "structure_is_from": "Alexandria"}], "energy_above_that_mixture_meV_per_atom": -21}, "structure": {"cell": {"a": 5.949, "c": 8.215}, "sites": [["Zn", "4c", 0.2511, 0.2511, 0.375], ["Co", "4a", 0, 0.2462, 0], ["Ge", "4b", 0.5, 0.2477, 0], ["O", "8d", 0.0321, 0.2724, 0.7473], ["O", "8d", 0.2709, 0.4794, 0.982]], "relaxed_in": "r²SCAN+U (U = 2.3 eV on Co)", "before_relaxation": {"source": "a calculated one from the Open Quantum Materials Database", "space_group": "P4_122", "cell": {"a": 5.924, "c": 8.268}, "sites": [["Zn", "4c", 0.2515, 0.2515, 0.375], ["Co", "4a", 0, 0.2461, 0], ["Ge", "4b", 0.5, 0.2454, 0], ["O", "8d", 0.0293, 0.2694, 0.7494], ["O", "8d", 0.2686, 0.4796, 0.9822]]}}, "notes_on_the_results": {"notes": ["Through its 4 O, Zn shares corners with 6 Co and 6 Ge. Through its 6 O, Co shares edges with 2 Co and 4 Ge, and corners with 6 Zn. Through its 6 O, Ge shares edges with 4 Co and 2 Ge, and corners with 6 Zn.", "The Zn₂GeO₄ in the mixture lies 8 meV per atom below a measured form, which is in space group R-3 (COD 9014631).", "The relaxed crystal is itself among the listed phases, one from OQMD.", "Occupations of the d shells' natural orbitals, out of 1 for each spin, with U = 2.3 eV on Co: Co, majority 1.00 × 5 and minority 0.99 × 2, 0.13, 0.12, 0.04.", "The electrons with a U may settle in several states, and this is the lowest that a search found in this cell."]}, "run_times": {"relaxation_and_ground_state": ["The learned potential PET-OMat, first guess at the structure, which DFT may not use (28 atoms): 10 s on 4 vCPUs (AMD EPYC).", "r²SCAN+U single point, 8 runs (28 atoms): from 17 s (36 k-points, light settings) to 83 s (36 k-points, spin-polarised) on 4 vCPUs (AMD EPYC), summing to 6.5 min.", "r²SCAN+U single point, 11 runs (spin-polarised, light settings): from 15 s to 44 s (both of those: 56 atoms, 16 k-points) on 16 vCPUs (AMD EPYC), summing to 5.5 min.", "r²SCAN+U search for the lowest filling of the orbitals, 3 runs (spin-polarised, light settings): from 2.5 min to 6.6 min (both of those: 28 atoms, 8 k-points) on 4 vCPUs (AMD EPYC), summing to 14 min.", "r²SCAN+U relaxation, 8 runs (spin-polarised): from 18 s (28 atoms, 36 k-points, 2 steps) to 9.8 min (28 atoms, 192 k-points, 5 steps) on 16 vCPUs (AMD EPYC), summing to 18 min.", "r²SCAN+U single point with band energies, 2 runs (56 atoms, 96 k-points, spin-polarised): 79 s (bands at 6 k-points) and 1.8 min (bands at 32 k-points) on 16 vCPUs (AMD EPYC).", "Together these used 8.4 vCPU-hours."]}}